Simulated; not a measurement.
{"formula": "Sc3Rh7P4", "space_group": "C2/m", "property": "optical response and colour of a metal", "method": {"name": "r²SCAN", "program": "dft", "known_error": "In our tests on 21 metals, its reflectance near 633 nm missed the measured one by 4 percentage points in the median, but by 19 to 28 in copper, TiN and AuAl₂, and in an earlier test by 38 in VN."}, "notes": ["The spectrum is that of independent particles, without local fields or spin–orbit coupling. The free electrons' damping isn't calculated, but taken as 0.1 eV. The transitions between bands are smeared by 0.1 eV, and their lifetimes, which would smooth peaks and dips, are left out.", "A reflectance is a flat surface's at normal incidence, and the colour is that of its mirror reflection in daylight. They and ε are means over polarisations. The film is free-standing and has that mean ε, and the sunlight is AM1.5G. The sphere is far smaller than the wavelength, and a value for a range is a mean over photon energy.", "The lowest plasmon is taken as the first energy at which ε₁ rises through zero with an ε₂ under 2, or under 5 if that zero is sharp. The strongest peak of energy loss can lie far higher. Over 8 eV ε₁ often grazes zero, so the plasmon can be many eV wide, and another zero could have counted. Its energy hasn't been tested against measurement."], "values": {"unscreened_plasma_energy_of_free_electrons_eV": 2.9, "least_unscreened_plasma_energy_over_polarisations_eV": 2.39, "polarisation_of_plasmon_and_onset": "in the direction in which the crystal conducts best", "lowest_plasmon_eV": 21.1, "interband_onset_eV": null, "reflectance_percent": {"450 nm": 48, "550 nm": 52, "633 nm": 52, "650 nm": 52}, "permittivity_at_633_nm": {"ε1": 6.0, "ε2": 23}, "interband_ε2": {"0.5 eV": 54, "0.75 eV": 29, "1 eV": 26, "1.25 eV": 27, "1.5 eV": 25, "2 eV": 23, "3 eV": 16, "5 eV": 8.3}, "colour_CIELAB": {"L*": 77, "a*": -1, "b*": 4, "C*": 4}, "sunlight_absorbed_by_an_opaque_piece_percent": 46, "daylight_through_a_10_nm_film_percent": 21, "width_of_hyperbolic_range_eV": 0.0, "absorption_of_a_small_sphere_in_water_um2_per_um3": {"400 to 700 nm": 13, "700 to 1350 nm": 4.6}, "mean_interband_ε2_from_800_to_2500_nm": 30}, "structure": {"cell": {"a": 14.49, "b": 3.843, "c": 8.852, "beta": 123.73}, "sites": [["Sc", "2a", 0, 0, 0], ["Sc", "4i", 0.3318, 0, 0.3358], ["Rh", "2c", 0, 0, 0.5], ["Rh", "4i", 0.1683, 0, 0.4212], ["Rh", "4i", 0.3002, 0, 0.9511], ["Rh", "4i", 0.4931, 0, 0.7289], ["P", "4i", 0.1092, 0, 0.8281], ["P", "4i", 0.3312, 0, 0.7271]], "relaxed_in": "r²SCAN", "starting_structure": "a calculated one from the Alexandria database"}, "ground_state": {"method": "r²SCAN", "program": "dft", "energy_above_hull_meV_per_atom": 0, "magnetic_order": "none"}, "notes_on_the_results": {"notes": ["The free electrons' plasma energy is 2.90 eV (3.4 at 27° from c, 2.8 along b and 2.4 at 61° from a). The plasmon is given for light polarised in the direction in which the crystal conducts best. That polarisation's ε₁ first rises through zero at 1.01 eV, but with an ε₂ of 28 that is too damped to count as a plasmon. The lowest zero that is sharp, or has little loss, is the plasmon at 21.10 eV.", "For light polarised in the direction in which the crystal conducts best, the ε₂ of the transitions between bands is already over 1 at 0.3 eV, the lowest energy that is looked at, so no onset is given. A clear window, in which it stays under 1 just above the plasmon, is looked for only where the plasmon lies under 5 eV.", "The absorption of a small sphere of it in water has no strong, clear peak between 0.5 and 5 eV, but rises to 59 μm² per μm³ by 5 eV. The sphere's plasmon needs ε₁ near −3.5 and a small ε₂.", "From 5.68 eV to 7.47 eV, ε₁ is negative for one polarisation and positive for another, and that is the widest of several such stretches. But to count as hyperbolic it has to be larger in size than ε₂ in both, and no such range is 0.05 eV wide. Within that stretch it comes nearest at 6.75 eV, where ε is −0.62 + 6.5i at 61° from a and 0.61 + 6.2i along b."]}, "run_times": {"this_property": ["r²SCAN single point with independent-particle optics (14 atoms, 288 k-points, 201 bands, k·p interpolation between the k-points): 68 s on 16 vCPUs (AMD EPYC)."]}}